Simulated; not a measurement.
{"property": "binding of a point defect to a dislocation", "host": "CdTe", "host_structure": "zinc-blende", "dislocation": "Frank partial of interstitial type", "burgers_vector": "1/3⟨111⟩, 3.79 Å long", "line": "⟨110⟩", "fault_plane": "{111}", "core": "Cd core", "form": "a bonding that the learned potential proposed", "defect": "interstitial Ag", "series": ["Interstitials at the Frank partial of interstitial type (Cd core) in CdTe, by defect", "Interstitial Ag at the dislocations of CdTe, by dislocation"], "definition": "The defect's energy in the perfect crystal less that at its best place found at the core, each over the same cell without it, so that a positive value means attraction. The defect is defined by the atoms added and removed, and may take any shape. The main value has the Fermi level 65% of the way up each method's own gap, which is about as near to the middle as the clean cores stay neutral in HSE06, and on each side the charge that HSE06 makes stable there, among those found. The cores' own bands keep their filling.", "cell": "A periodic cell of 624 atoms, 18.5 Å long along the line, has two straight dislocations of opposite sign, joined by a ribbon of extrinsic stacking fault. Each lies 24 Å from the nearest other, and the cell was strained to cancel its mean stress, except along the line. The two cores are chemically unlike, and can carry opposite charges, which shifts each one's electrostatic potential. One dislocation takes the defect.", "method": "Plane-wave PAW DFT in our DFT code, at 0 K, with no vibrations or spin–orbit coupling. Every run has a cutoff of 330 eV (the middle of its fade, and below the program's default for many elements), with our DFT code's larger frozen core for Cd and Te, and Gaussian smearing of 0.01 eV. r²SCAN relaxed the structures, at its own lattice. The values in HSE06 and a dielectric-dependent r²SCAN hybrid (13.3% exact exchange, which is 1/ε∞ in r²SCAN) are single points on those. Each supercell's energy follows our DFT code's search for lower electronic states, magnetic ones included. The reference is a perfect supercell of 576 atoms with the same length along the line. Forces are under 0.02 eV/Å, at the k-point (¼, ¼, ¼). Charged cells have Kumagai and Oba's correction, with r²SCAN's static permittivity (a mean of 10.7), and the two cells are aligned by the potential at the atoms farthest from the cores. A charge counts only where our own test finds its carriers bound to the defect, and not spread through the cell or along a core. A carrier that only a hybrid's own relaxation would trap is missed.", "search": "At the core the learned potential PET-MAD made 96 relaxations, from unlike hollows and other places and from random leaps. At each charge of the main search another learned potential relaxed 76 starts. In 128 more in all, the interstitial had changed places with a near atom. DFT relaxed 30 structures: the lowest of those, and at other charges its own lowest and some with a bond opened. The perfect crystal was searched likewise, with 8 in DFT.", "known_errors": "This kind of calculation missed its small check against measurements. In Si, r²SCAN binds neutral O 44% and neutral B 90% more strongly than measured, and neutral Au 53% more weakly, though measurements average over sites. A weaker check of sites, mostly against images of nitride alloys, passed with 9 of 10: in eight cases in GaN, AlN and diamond (four from one experiment) r²SCAN puts the solute on the observed side of the core, as its size alone would, and in GaN it picks the dislocation that gathers more Al, but not the one that gathers more Mg. Binding energies in other hosts, and the charge levels, are unchecked. In 15 repeats, a cell with 1.8 times the atoms changed r²SCAN's binding by 0.025 eV (3%) on average, and by up to 0.08 eV (20%) for a charged dopant in GaAs. In 5, a longer line changed it by 0.016 eV (1%) on average. In 29 random cases, two searches from different seeds, one twice as wide and neither with exchanges of atoms, gave main values within 0.05 eV in 25. For a vacancy and an interstitial in SiC they differed by 0.6 and 0.7 eV (19 and 66%). In 6 cases the energy at some charge differed by over 0.1 eV, so the other charges and the levels are less sure. On 67 bindings in 14 semiconductors, r²SCAN in VASP differed by 0.024 eV (2%) on average, and at most by 0.18 eV (43%), for Cu in InP. That leaves out five in which VASP ended in another spin state, and those in which it gave no value. In 58 tests of r²SCAN, PBEsol and RPBE on small cells, these settings gave forces within 0.5% of those at 600 eV with the default cores.", "doubts": ["A charged defect's binding here includes the electrostatic potential of a charged line, which depends on the distance to the other core, and in a real crystal on its screening."], "charge": {"at_the_core": 1, "in_the_perfect_crystal": 1}, "binding_energy_eV": {"r²SCAN": 0.69, "HSE06": 0.6, "dielectric-dependent r²SCAN hybrid": 0.61}, "agreement": "All find attraction. They span 0.09 eV, or 14% of their mean size.", "by_charge": {"+3": {"r²SCAN at the core": "4 Cd + 2 Te at 2.67–2.99 Å, 0.0 μB, but not stable while the clean core is neutral, so the core itself may hold these carriers", "r²SCAN in the perfect crystal": "leaves holes in a band"}, "+2": {"r²SCAN at the core": "3 Cd + 3 Te at 2.72–3.05 Å, 1.0 μB, but not stable while the clean core is neutral, so the core itself may hold these carriers", "r²SCAN in the perfect crystal": "leaves holes in a band"}, "+1": {"r²SCAN at the core": "3 Cd + 3 Te at 2.71–3.10 Å, 0.0 μB", "r²SCAN in the perfect crystal": "4 Te + 6 Cd at 2.89–3.36 Å, 0.0 μB", "binding_eV": {"r²SCAN": 0.69, "HSE06": 0.6}}, "0": {"r²SCAN at the core": "leaves electrons in a band", "r²SCAN in the perfect crystal": "leaves electrons in a band"}, "−1": {"r²SCAN at the core": "leaves electrons in a band", "r²SCAN in the perfect crystal": "leaves electrons in a band"}}, "charge_levels": {"about": "Transitions between the charges that count, in eV above the perfect crystal's valence edge, so with no shallow, hydrogen-like ones. HSE06 has only the charges that r²SCAN makes stable, or nearly so, in or near its gap, at the core or in the crystal. The core's are given only within the window in which the clean core stays neutral, as judged by the clean array's bands and by opening or forming a bond to trap two carriers, with like trials of one.", "r²SCAN": {"crystal's_gap": 1.17, "in_the_perfect_crystal": "none found", "window": [0.67, 1.15], "at_the_core": "none found", "binding_eV_with_the_Fermi_level_at_the_window's_ends": [0.69, 0.69]}, "HSE06": {"crystal's_gap": 1.52, "in_the_perfect_crystal": "none found", "window": [0.93, 1.49], "at_the_core": "none found", "binding_eV_with_the_Fermi_level_at_the_window's_ends": [0.6, 0.6]}}, "by_place": {"about": "r²SCAN's binding at each unlike place that it relaxed, with the charge +1 there and in the perfect crystal.", "columns": ["x from the core's middle (Å)", "y", "the clean site's volume (% over the crystal's)", "nearest atoms", "binding (eV)"], "rows": [[-0.1, -1.0, 0.3, "3 Cd + 3 Te at 2.71–3.10 Å", 0.69], [-0.1, -1.0, 0.3, "3 Cd + 3 Te at 2.69–3.22 Å", 0.66], [-0.5, 1.6, -1.1, "4 Cd + 2 Te at 2.73–3.20 Å", 0.61], [1.0, 1.1, -4.0, "2 Te + 4 Cd at 2.74–2.96 Å", 0.59], [1.1, 1.4, -3.8, "3 Cd + 2 Te at 2.72–3.10 Å", 0.59], [0.5, 1.8, -2.7, "4 Cd + 2 Te at 2.73–3.14 Å", -0.1], [0.0, -1.2, 0.3, "4 Cd + 3 Te at 2.72–3.25 Å", -1.14]]}, "structures_in_r²SCAN": {"about": "Of the main states. Atoms are given in Å from the guest, with z along the line, and at the core y normal to {111}. The crystal's nearest neighbours are 2.84 Å apart. An interstitial's clean site is the six nearest atoms of the clean cell. A Löwdin charge depends on its basis, and suits only a comparison of the two places.", "clean_core": {"period_ang": 4.64, "in_9.27_ang_of_line": {"rings_of_3_4_5_or_7_atoms": {"5": 2, "7": 4}, "atoms_without_their_four_usual_neighbours": {"Cd bonded to 1 Cd and 2 Te": 4}}, "shortest_and_longest_bonds_ang": {"Cd–Te": [2.79, 2.97], "Cd–Cd": [2.66, 2.66]}, "least_and_greatest_bond_angle_deg": [76, 154]}, "at_the_core": {"ang_from_the_core's_middle": 1.0, "side": "level with its middle", "clean_site's_Voronoi_volume_percent_over_the_crystal's": 0.3, "electron's_potential_energy_at_the_clean_site_over_the_far_atoms'_eV": 0.03, "nearest_atoms": "3 Cd + 3 Te at 2.71–3.10 Å", "host_atoms_that_moved_over_0.3_bonds": 3, "Lowdin_charge_e": 0.33, "moment_added_to_the_cell_muB": 0.0, "charge_correction_eV": 0.05, "atoms": ["Ag 0.00 0.00 0.00", "Cd 1.18 2.05 1.33", "Cd 1.11 1.99 -1.58", "Te -1.78 -0.84 -2.07", "Te 2.26 -1.79 0.21", "Cd -2.89 0.71 0.31", "Te -1.52 -0.63 2.63", "Cd 0.29 -0.06 -3.92", "Cd 3.87 -1.22 -2.00", "Cd 0.50 0.21 4.57", "Cd -1.68 -3.80 -1.99", "Te 3.88 1.58 -2.07", "Te -3.02 3.61 0.29", "Cd 3.87 -1.25 2.44", "Te 3.71 1.55 2.58", "Cd -1.62 -3.62 2.66", "Te -0.50 -4.92 0.35"]}, "in_the_perfect_crystal": {"nearest_atoms": "4 Te + 6 Cd at 2.89–3.36 Å", "host_atoms_that_moved_over_0.3_bonds": 0, "Lowdin_charge_e": 0.49, "moment_added_to_the_cell_muB": 0.0, "charge_correction_eV": 0.06, "atoms": ["Ag 0.00 0.00 0.00", "Te 0.00 -2.89 -0.01", "Te -1.37 0.98 2.36", "Te 2.73 0.98 -0.01", "Te -1.36 0.98 -2.37", "Cd -1.36 -1.91 2.35", "Cd 2.73 -1.91 -0.01", "Cd -1.36 -1.92 -2.37", "Cd 1.37 1.94 2.35", "Cd -2.72 1.94 -0.01", "Cd 1.36 1.95 -2.37"]}}, "run_times": ["r²SCAN relaxation of the host alone in the dipole's cell, with a search for lower electronic states, in our DFT code (624 atoms): 90 s on one H100.", "a search of a defect's sites and shapes, with the learned potential PET-MAD, 2 runs (576 to 624 atoms): 336 to 538 s each on 16 vCPUs (AMD EPYC).", "r²SCAN relaxation of the defect in the dipole's cell, with a search for lower electronic states, in our DFT code, 30 runs (625 atoms): 118 to 378 s each on one H100.", "relaxations with a learned potential, and not DFT, 13 runs (577 to 625 atoms): 7 to 45 s each on one shared H100.", "r²SCAN relaxation of the host after the guest has left, in the dipole's cell, with a search for lower electronic states, in our DFT code, 7 runs (624 atoms): 106 to 186 s each on one H100.", "HSE06 single point of the defect in the dipole's cell, with a search for lower electronic states, in our DFT code, 2 runs (625 atoms): 211 to 231 s each on one H100.", "HSE06 single point of the host alone in the dipole's cell, with a search for lower electronic states, in our DFT code (624 atoms): 216 s on one H100.", "r²SCAN relaxation of carriers that the clean core traps, in the dipole's cell, with a search for lower electronic states, in our DFT code, 7 runs (624 atoms): 167 to 563 s each on one H100.", "HSE06 single point of carriers that the clean core traps, in the dipole's cell, with a search for lower electronic states, in our DFT code, 2 runs (624 atoms): 215 to 216 s each on one H100.", "dielectric-dependent r²SCAN hybrid single point of the defect in the dipole's cell, with a search for lower electronic states, in our DFT code (625 atoms): 314 s on one H100.", "dielectric-dependent r²SCAN hybrid single point of the host alone in the dipole's cell, with a search for lower electronic states, in our DFT code (624 atoms): 301 s on one H100.", "r²SCAN relaxation of the host alone in the perfect supercell, with a search for lower electronic states, in our DFT code (576 atoms): 61 s on one H100.", "r²SCAN relaxation of the defect in the perfect supercell, with a search for lower electronic states, in our DFT code, 8 runs (577 atoms): 82 to 120 s each on one H100.", "HSE06 single point of the defect in the perfect supercell, with a search for lower electronic states, in our DFT code (577 atoms): 187 s on one H100.", "HSE06 single point of the host alone in the perfect supercell, with a search for lower electronic states, in our DFT code (576 atoms): 135 s on one H200.", "dielectric-dependent r²SCAN hybrid single point of the defect in the perfect supercell, with a search for lower electronic states, in our DFT code (577 atoms): 261 s on one H100.", "dielectric-dependent r²SCAN hybrid single point of the host alone in the perfect supercell, with a search for lower electronic states, in our DFT code (576 atoms): 201 s on one H200."]}